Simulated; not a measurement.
{"material": "amorphous C₆₂B₃₈ at 3.042 g/cm³", "nominal_atomic_percent": {"B": 38.0, "C": 62.0}, "how_its_cells_were_made": "Learned potentials (NEPs) cooled 6 melts of about 100 atoms (starting temperature 4500 to 4900 K) at 10 to 160 K/ps, at the stated density. Of several coolings of each, the amorphous one of lowest energy was annealed by the learned potential PET-MAD. The amorphous ones were 6 from NEP89. VASP, in r²SCAN+rVV10 without spin, then relaxed each glass's atoms at 0 K. Springs hindered gas molecules from forming while it was hot. The density is an input. So fast a quench leaves far more dangling bonds than a real film has, and the composition may really crystallise or unmix.", "cell": "Number 2 of 6. One cell's values scatter about the glass's.", "atoms_in_the_cell": {"B": 38, "C": 62}, "structure": {"method": "A learned potential's quench, last relaxed in r²SCAN+rVV10 by our DFT code.", "cubic_cell_side_angstrom": 8.576, "positions_angstrom": {"B": [[7.99, 8.5, 1.55], [4.04, 2.17, 5.69], [5.67, 7.87, 5.24], [3.81, 3.82, 3.17], [7.2, 4.39, 3.86], [3.27, 0.5, 5.66], [7.47, 2.74, 6.3], [6.77, 6.15, 3.88], [1.67, 5.03, 2.5], [8.23, 2.01, 3.28], [4.3, 7.82, 0.92], [4.22, 3.22, 7.51], [1.0, 7.53, 7.99], [3.59, 2.57, 1.82], [6.84, 2.86, 1.82], [5.24, 8.13, 2.83], [4.62, 3.25, 4.62], [2.49, 2.12, 7.95], [6.07, 1.14, 5.03], [8.07, 5.56, 1.64], [1.02, 1.73, 5.08], [0.78, 5.25, 5.28], [7.66, 8.49, 6.65], [2.15, 7.75, 4.86], [4.24, 2.24, 3.42], [0.81, 6.93, 1.2], [2.22, 3.89, 6.37], [3.82, 5.48, 5.19], [8.11, 1.43, 7.33], [5.2, 0.68, 7.35], [4.46, 3.34, 0.54], [0.79, 0.64, 6.48], [2.81, 3.89, 0.82], [7.06, 7.09, 8.03], [2.17, 6.66, 2.38], [0.52, 2.57, 6.52], [8.51, 1.22, 0.37], [0.56, 6.31, 2.73]], "C": [[1.45, 6.11, 8.49], [2.28, 1.09, 4.57], [1.62, 3.15, 0.09], [7.07, 0.01, 5.24], [5.53, 5.53, 1.77], [8.02, 4.96, 0.28], [8.46, 5.8, 6.52], [2.23, 1.67, 2.14], [6.16, 0.81, 2.8], [1.17, 3.75, 3.3], [7.85, 3.5, 0.9], [5.07, 4.5, 5.42], [4.77, 0.8, 5.87], [4.26, 0.57, 0.03], [5.24, 4.1, 6.86], [3.82, 5.95, 7.88], [4.25, 5.25, 2.58], [2.08, 8.54, 7.24], [4.71, 1.79, 0.94], [2.97, 7.93, 1.71], [5.54, 4.58, 0.54], [5.4, 6.99, 3.94], [2.82, 7.71, 6.26], [3.66, 8.44, 2.96], [8.11, 8.28, 4.2], [2.42, 4.1, 3.86], [5.56, 7.12, 1.45], [7.7, 0.55, 2.97], [0.87, 0.09, 4.89], [0.95, 2.49, 2.42], [6.85, 0.64, 0.55], [6.81, 5.41, 2.5], [3.0, 7.22, 3.64], [3.09, 2.68, 6.7], [2.78, 0.7, 8.38], [0.46, 2.63, 0.96], [6.72, 3.9, 7.04], [6.08, 6.2, 7.19], [6.8, 7.69, 0.86], [8.4, 2.8, 5.01], [6.42, 5.03, 5.07], [6.74, 3.02, 3.26], [3.04, 1.18, 3.33], [5.11, 5.29, 7.89], [2.99, 5.35, 1.65], [0.1, 4.15, 4.33], [6.89, 4.1, 8.51], [3.83, 6.75, 6.66], [6.67, 0.76, 7.67], [6.09, 1.54, 1.43], [8.33, 7.16, 7.19], [5.8, 1.97, 3.77], [2.81, 5.7, 0.19], [2.1, 0.45, 1.16], [5.2, 7.01, 6.39], [2.32, 4.87, 5.13], [0.49, 5.11, 7.8], [1.14, 3.84, 7.43], [0.78, 8.49, 0.75], [4.12, 6.23, 3.83], [7.05, 5.28, 6.37], [8.16, 6.86, 3.81]]}}, "density": {"method": "It's an input.", "g_per_cm3": 3.04}, "pressure": {"method": "The static pressure at that density, in r²SCAN+rVV10 by our DFT code.", "known_error": "It was within 1.5 GPa of VASP's in 19 films. It depends on the quench, and isn't a prediction of a deposited film's stress.", "caution": "Some of these results are doubtful; see the notes after them.", "gpa": 23.2, "notes_on_the_results": {"caution": ["At this density the quenched network is strongly compressed, so the values below aren't those of a film that is free of stress."]}}, "thermal_conductivity": {"method": "Calculated by the harmonic theory of Allen and Feldman, in r²SCAN+rVV10 without spin, by our plane-wave PAW DFT code. That relaxed the cell's atoms again at its volume, to 0.003 eV/Å, and found its force constants by perturbation theory, at 500 eV and the k-point (¼, ¼, ¼). They were interpolated to 4×4×4 wavevectors. The long-ranged forces of the Born charges are left out in this cell, where the filled and empty levels at that k-point, which may be a defect's, lie within 0.5 eV, and the levels there are smeared by 0.05 eV. A mode's diffusivity sums its couplings to the others by the heat flux, and we gave that sum's delta function a Gaussian's standard deviation of 2.7 meV, which is four spacings of the lower half of the modes. The modes have Bose–Einstein statistics, and the structure is frozen at every temperature. Anharmonicity, the long free paths of sound waves, any electrons' heat and a film's interfaces are left out.", "known_error": "It failed its check, and can read far too low. For 17 films of silicon nitride, silicon and carbon at room temperature, it gave a median 0.7 of the measured value, and 0.4 to 1.0 for eight in ten. It told them apart no better than one constant does. Hydrogenated silicon came out at a third of the measured value, and a bulk diamond-like carbon at under a tenth. Three carbon films read 0.8 to 1.5 at room temperature, and 0.4 to 0.9 at 100 K.", "cautions": ["Some of these results are doubtful; see the notes after them."], "at_300_k_w_per_m_k": 2.06, "along_x_y_and_z_at_300_k_w_per_m_k": [2.38, 1.75, 2.05], "by_temperature_w_per_m_k": {"100 K": 0.442, "150 K": 0.868, "200 K": 1.31, "250 K": 1.71, "300 K": 2.06, "400 K": 2.56, "500 K": 2.89, "600 K": 3.11}, "notes_on_the_results": {"cautions": ["In this cell, halving or doubling the Gaussian changes the value at 300 K by 11%.", "In this cell, halving or doubling the Gaussian changes the value at 100 K by 37%."]}}, "run_times": ["r²SCAN+rVV10 relaxation, perturbation theory and Allen–Feldman sums in our DFT code (100 atoms): 261 s on 16 vCPUs (AMD EPYC)."]}